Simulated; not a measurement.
{"fragment": "CH2N", "formula": "CH2N", "face": "CoAl(110)", "about": "Part of a network of reactions for the thermal atomic layer deposition of CoAl on itself. The slab was cut from the crystal at rev-vdW-DF2's lattice (a = 2.839 Å), and is 6.2 Å thick, with its lowest 50% of atoms held and Al and Co outermost. It's the face that NiAl and RhAl have lowest in rev-vdW-DF2, and its surface energy is 5% above that of CoAl's own lowest, (210), at the middle of the film's range of chemical potentials. In rev-vdW-DF2's tests of this slab with Cl, CO and an adatom, a finer k-mesh than the energies' moved an energy of adsorption by up to 0.02 eV (0.8%), a wider cell (where the site was the same) by 0.006 eV (0.3%), and more held layers by 0.04 eV (1.9%), where the percentages are of those energies' mean size. The clean slab has no moment in rev-vdW-DF2, but r²SCAN+rVV10 has a magnetic state that is 41 meV an atom lower, which isn't used.", "method": "Plane-wave PAW DFT. rev-vdW-DF2 made the structures and vibrations, from starts that learned potentials proposed, and r²SCAN+rVV10, optB88-vdW and RPBE are single points on those structures. optB88-vdW is close kin to rev-vdW-DF2, so their agreement shows little, and RPBE has no dispersion, so it binds large fragments too weakly. A star marks what is adsorbed. Each fragment is alone in its cell on a clean face, where a film that grows is crowded and rough. Energies are electronic, with no zero-point energy unless they say so. The slab is Al32Co32, with its lowest 32 atoms held, in a cell of 0.91 nm² by 22.5 Å, with a dipole correction. Its k-mesh is 2×2 shifted for structures and 3×3 shifted for energies, which are extrapolated from a Gaussian smearing of 0.2 eV. Each energy had a search for lower electronic states. rev-vdW-DF2's also tested for a magnet, and the other methods have spin only where it found one. Free molecules and solids were relaxed in rev-vdW-DF2 too, in cells and meshes of their own, and each method has one cutoff for them and the slab. Atoms count as bonded within 1.22 times the sum of their covalent radii plus 0.1 Å, and hollows of different stacking aren't told apart. Wavenumbers are with the slab held still, so by the reduced mass the stretch of a bond to one of its atoms is too low, by up to about half where that atom is much the lighter.", "search": "The learned potential PET-MAD relaxed 40 starts, which were made by docking it at random sites. It then tried 16 changes to the lowest. Another learned potential relaxed 96 more starts. DFT relaxed 3 of the proposed structures.", "known_errors": ["Against 9 binding energies of H, O and small molecules on Ru, Rh and Ir, derived from measurements, the mean absolute error was 0.33 eV (29% of the mean size) in rev-vdW-DF2, 0.49 (43%) in r²SCAN+rVV10, 0.33 (29%) in optB88-vdW and 0.29 (25%) in RPBE. In rev-vdW-DF2, all of them were too strong. RPBE's error is mostly that of NH₃ and two alkanes, which it binds too weakly or not at all. In rev-vdW-DF2, 7 differences between them of over 0.2 eV (0.61 on average) were 25% off, and 100% had the right sign. So rev-vdW-DF2 missed our pass mark (0.2 eV and 25%, with differences under 50% off and 85% right in sign). Trends between faces are barely tested. No measured case had a halogen, a precursor or a large ligand, or was on Mo or a compound.", "A random 75 early fragments were searched again, about three times as hard and from another seed. In rev-vdW-DF2 that found a state over 0.1 eV lower (3% of a mean formation energy) in 6 of them, by at most 0.8 eV. The larger ones among them had had about 50 to 65 starts on PET-MAD, where later ones have 112."], "formation_energy_eV": {"reaction": "CH4(g) + NH3(g) → CH2N* + 2.5 H2(g)", "rev-vdW-DF2": 0.53, "r²SCAN+rVV10": 0.61, "optB88-vdW": 0.5, "RPBE": 1.38, "range": "0.88 eV, 117% of their mean size (0.11 eV without RPBE)", "signs": "agree"}, "in_rev-vdW-DF2": {"bonded": "C to 1 Co; N to 1 Al and 2 Co", "bonds_to_the_slab_Å": {"C1–Co(s)": [2.09], "N4–Al(s)": [1.87], "N4–Co(s)": [1.9, 1.98]}, "own_bonds_Å": {"C1–H2": 1.1, "C1–H3": 1.1, "C1–N4": 1.36}, "bader_charge_e": -1.03, "bader_charges_e": {"C1": 0.35, "H2": 0.03, "H3": 0.02, "N4": -1.43}, "work_function_eV": {"clean": 5.0, "with_it": 4.72}, "d_band_centre_of_the_bonded_atoms_when_clean_eV": -0.72, "largest_move_of_a_slab_atom_Å": 0.2, "wavenumbers_cm-1": "177 249 393 449 465 692 910 1107 1264 1466 2955 3034", "poses_and_their_eV_above_it_on_the_structures_mesh": [["C to 1 Co; N to 1 Al and 2 Co", 0.0], ["C to 1 Co; N to 2 Al and 1 Co", 0.33], ["N to 1 Al and 2 Co", 0.44]], "structure_Å": "C1 0.00 0.00 1.93; H2 -0.91 -0.21 2.51; H3 0.94 -0.31 2.41; N4 0.01 1.07 1.09; Co(s) -0.20 -0.51 -0.09; Al(s) -1.30 1.90 0.05; Co(s) 1.35 1.65 -0.13"}, "run_times": ["a search for a fragment's poses with the learned potential PET-MAD (68 atoms): 208 s on 16 vCPUs (AMD EPYC).", "relaxations with a learned potential, and not DFT (68 atoms): 15 s on one shared H100.", "rev-vdW-DF2 relaxation of a slab, 4 runs (64 to 68 atoms): 17 to 65 s each on 16 vCPUs (AMD EPYC).", "rev-vdW-DF2 single point on a slab, with a search for lower electronic states, 3 runs (64 to 68 atoms): 11 to 414 s each on 16 vCPUs (AMD EPYC, Intel Xeon).", "r²SCAN+rVV10 single point on a slab, with a search for lower electronic states, 2 runs (64 to 68 atoms): 62 to 116 s each on 16 vCPUs (AMD EPYC).", "optB88-vdW single point on a slab, with a search for lower electronic states, 2 runs (64 to 68 atoms): 23 to 45 s each on 16 vCPUs (AMD EPYC).", "RPBE single point on a slab, with a search for lower electronic states, 2 runs (64 to 68 atoms): 15 to 32 s each on 16 vCPUs (AMD EPYC).", "rev-vdW-DF2 force constants of an adsorbate by finite differences in the DFT code (68 atoms): 295 s on 16 vCPUs (AMD EPYC)."]}